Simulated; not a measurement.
{"formula": "Ca(IO3)2·H2O", "space_group": "P2_1/c", "property": "band gap", "method": {"name": "HSE06, without phonons or spin–orbit coupling, but for the values that name the coupling", "program": "dft", "known_error": "In our tests on crystals other than halides to which it gave 4 to 6 eV, HSE06 missed 14 measured band gaps by 0.4 eV on average, nearly always too narrow, and 28 edges of absorption by as much, either way."}, "notes": ["HSE06's band edges were sought on its k-mesh, at points where the ground state's bands lie at or near their edges, and where its own levels pointed to a narrower gap. So a place that symmetry doesn't fix is usually taken from those bands, and is only rough.", "The change that spin–orbit coupling makes to the gap is from HSE06 made self-consistent with it.", "Coordinates of k are in the reciprocal axes of the conventional cell."], "values": {"band_gap_eV": 5.11, "gap_type": "indirect", "valence_top_at": "near k = (0, 0, 0.25)", "conduction_bottom_at": "near k = (0.24, 0, −0.11)", "least_direct_gap_eV": 5.15, "least_direct_gap_at": "Γ", "band_gap_with_spin_orbit_eV": 5.07, "least_direct_gap_with_spin_orbit_eV": 5.11}, "structure": {"cell": {"a": 8.448, "b": 10.016, "c": 7.552, "beta": 95.05}, "sites": [["Ca", "4e", 0.2127, 0.007, 0.1657], ["H", "4e", 0.2167, 0.0816, 0.785], ["H", "4e", 0.3731, -0.0013, 0.8305], ["I", "4e", 0.0279, 0.6892, 0.0441], ["I", "4e", 0.4874, 0.685, 0.0527], ["O", "4e", 0.0056, 0.6003, 0.8323], ["O", "4e", 0.0206, 0.6407, 0.4592], ["O", "4e", 0.1705, 0.1707, 0.3917], ["O", "4e", 0.3033, 0.0658, 0.8762], ["O", "4e", 0.3382, 0.5624, 0.9775], ["O", "4e", 0.3516, 0.6871, 0.613], ["O", "4e", 0.4633, 0.1208, 0.2237]], "relaxed_in": "r²SCAN", "starting_structure": "a measured one from the Crystallography Open Database"}, "ground_state": {"method": "r²SCAN", "program": "dft", "energy_above_hull_meV_per_atom": 3, "band_gap_eV": 4.15, "band_gap_with_spin_orbit_eV": 4.1, "magnetic_order": "none"}, "notes_on_the_results": {"notes": ["At their nearest, the two edges' k-points lie 0.22 Å⁻¹ apart."]}, "run_times": {"this_property": ["HSE06 single point with band energies, 2 runs (48 atoms, 8 k-points): 32 s (bands at 2 k-points) and 43 s (bands at 6 k-points) on 16 vCPUs (AMD EPYC).", "HSE06+SOC single point with band energies (48 atoms, 8 k-points, bands at 2 k-points): 3.0 min on 32 vCPUs (AMD EPYC).", "Together these used 1.9 vCPU-hours."]}}